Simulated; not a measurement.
{"series": "Single impacts of H at 25 eV on bare Si₀.₅Ge₀.₅(100), with buckled dimers (p(2×2)), along the normal", "what_changes": "the aim", "about": "These values are gathered from the members' own records, and the series may have further members that aren't given here. A pair of members is compared in the methods that have both. The methods disagree on it if two put it in opposite orders, each by more than any stated margin, and it's otherwise too close to tell if one is within that margin. Signs are counted likewise. A percentage is null where the mean size is within the margin. Agreement between methods doesn't show that they're right.", "quantities": [{"quantity": "the greatest kinetic energy of any of the slab's atoms, in eV", "methods_and_checks": ["Each value is from one trajectory of a neutral atom into a slab at rest, by Born–Oppenheimer dynamics in VASP in the functional that is named. It hasn't been checked against measurements."], "members": [{"member": "a point 0.1 Å from the highest Si atom", "note": "Its own record lists a doubt.", "r²SCAN": 3.03}, {"member": "point 1 of an evenly scattered sequence", "note": "Its own record lists a doubt.", "r²SCAN": 0.26}]}, {"quantity": "the potential energy at the step with the greatest force on the projectile, in eV", "methods_and_checks": ["Single points in VASP on structures from one r²SCAN trajectory for each member, counted from the slab at rest and the projectile far away. All the methods share those structures, and what an impact leaves is partly chance, so their agreement doesn't make a jump between members a trend. No such energy has been checked against a measurement."], "members": [{"member": "a point 0.1 Å from the highest Si atom", "note": "Its own record lists a doubt.", "r²SCAN": 23.67, "r²SCAN+rVV10": 23.66, "PBEsol": 23.65, "RPBE": 23.92}, {"member": "point 1 of an evenly scattered sequence", "note": "Its own record lists a doubt.", "r²SCAN": 7.13, "r²SCAN+rVV10": 7.11, "PBEsol": 7.01, "RPBE": 7.38}], "agreement": {"margin": 0.2, "all methods": {"on_each_member's_sign": {"agree": 2, "disagree": 0}, "on_each_pair's_order": {"agree": 1, "disagree": 0}}, "r²SCAN+rVV10 against r²SCAN": {"on_each_member's_sign": {"agree": 2, "disagree": 0}, "on_each_pair's_order": {"agree": 1, "disagree": 0}, "mean_difference": -0.015, "mean_absolute_difference_as_percent_of_the_mean_size": 0.1, "mean_absolute_difference_in_changes_between_members_as_percent_of_their_mean_size": 0.1}, "PBEsol against r²SCAN": {"on_each_member's_sign": {"agree": 2, "disagree": 0}, "on_each_pair's_order": {"agree": 1, "disagree": 0}, "mean_difference": -0.07, "mean_absolute_difference_as_percent_of_the_mean_size": 0.5, "mean_absolute_difference_in_changes_between_members_as_percent_of_their_mean_size": 0.6}, "RPBE against r²SCAN": {"on_each_member's_sign": {"agree": 2, "disagree": 0}, "on_each_pair's_order": {"agree": 1, "disagree": 0}, "mean_difference": 0.25, "mean_absolute_difference_as_percent_of_the_mean_size": 1.6, "mean_absolute_difference_in_changes_between_members_as_percent_of_their_mean_size": 0.0}}}]}